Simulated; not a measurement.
{"formula": "Lu3Y13O24", "space_group": "C2", "property": "spin–orbit splittings at the band edges", "method": {"name": "r²SCAN with spin–orbit coupling", "program": "dft", "known_error": "In our tests on 11 semiconductors with no atom heavier than tellurium, r²SCAN's split-off energies were typically 5% under the measured ones (in Carrier and Wei, arXiv:cond-mat/0403409), while its gaps are usually too narrow, and its spin splittings have had only one test against measurement (Sakano et al., arXiv:1205.3005)."}, "notes": ["The bands, and so the gap, were made self-consistent with spin–orbit coupling, with no atom moved.", "r²SCAN puts lutetium's filled 4f level too high, so it may form the valence top here or mix into it, where a real crystal's doesn't.", "Coordinates of k are in the reciprocal axes of the conventional cell.", "The remaining notes are on the crystal's structure and ground state.", "The gap in r²SCAN is typically 20 to 30% too narrow, by our tests."], "values": {"r²SCAN_gap_without_the_coupling_eV": 4.51, "r²SCAN_gap_with_the_coupling_eV": 4.38, "valence_top_at": "near k = (0.33, 0, 0)", "conduction_bottom_at": "Γ", "valence_spin_splitting_meV": 35, "conduction_spin_splitting_meV": 0, "conduction_spin_splitting_coefficient_α_eV_Å": "under 0.05"}, "structure": {"cell": {"a": 14.93, "b": 10.558, "c": 10.562, "beta": 134.95}, "sites": [["Lu", "2a", 0, 0, 0], ["Lu", "4c", 0.2496, 0.0335, 0.5321], ["Y", "2a", 0, 0.502, 0], ["Y", "2b", 0, 0.0647, 0.5], ["Y", "2b", 0, 0.5656, 0.5], ["Y", "4c", 0.0315, 0.2825, 0.7822], ["Y", "4c", 0.033, 0.7838, 0.2826], ["Y", "4c", 0.2493, 0.0328, 0.0323], ["Y", "4c", 0.2483, 0.2821, 0.2506], ["Y", "4c", 0.2503, 0.784, 0.2519], ["O", "4c", 0.1067, 0.1515, 0.0104], ["O", "4c", 0.1088, 0.4128, 0.7073], ["O", "4c", 0.1105, 0.6533, 0.2095], ["O", "4c", 0.1107, 0.9132, 0.5118], ["O", "4c", 0.1187, 0.8817, 0.9805], ["O", "4c", 0.1209, 0.6857, 0.7612], ["O", "4c", 0.1217, 0.1824, 0.4787], ["O", "4c", 0.1215, 0.3848, 0.2653], ["O", "4c", 0.1516, 0.1425, 0.7814], ["O", "4c", 0.151, 0.9285, 0.2814], ["O", "4c", 0.1516, 0.4231, 0.0222], ["O", "4c", 0.1528, 0.6403, 0.5207]], "relaxed_in": "r²SCAN", "starting_structure": "a guess, made by putting other elements into another crystal's structure, and relaxing or resizing it with learned potentials"}, "ground_state": {"method": "r²SCAN", "program": "dft", "energy_above_hull_meV_per_atom": 2, "magnetic_order": "none"}, "notes_on_the_results": {"notes": ["Without the coupling, neither edge is a threefold level that lies clear of the other bands, so no split-off energy is given.", "Spins at the valence edge: the band's two branches lie 35 meV apart. The edge lies 0.198 Å⁻¹ from Γ, where time reversal makes them meet, and 33 meV higher than the band there. The mean of the two branches is higher at the edge too, and without the coupling the edge already lies 0.22 Å⁻¹ from Γ. So it has been moved by something besides the splitting, and no linear coefficient describes it. Close to Γ the band's branches part by 2αk, with α of 0.26 eV Å roughly along [1 0 1], 0.06 along [0 1 0], and next to nothing at right angles to both, which doesn't count as the edge's.", "Spins at the conduction edge: the band's two branches lie within 1 meV of each other. Near Γ they have no splitting that is linear in k, or one with a coefficient under 0.05 eV Å."]}, "run_times": {"this_property": ["r²SCAN+SOC single point with band energies (40 atoms, 24 k-points, with a search for the band edges over many further k-points): 4.5 min on 16 vCPUs (AMD EPYC)."]}}